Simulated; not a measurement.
{"formula": "NiNb2O6", "space_group": "Pbcn", "property": "the band gap in LAK, TASK, mTASK or HLE17, semilocal stand-ins for a hybrid", "method": {"name": "a meta-GGA made for gaps, starting from the crystal as relaxed in r²SCAN+U (U = 2.4 eV on Ni)", "program": "VASP 6.6.1", "settings": {"functional": "mTASK"}, "run_in": "mTASK", "in_general": "Each meta-GGA is self-consistent on the ground state's structure and magnetic order, without spin–orbit coupling. Against measured gaps, our mean signed errors for s–p semiconductors and for insulators over 4.5 eV were: TASK +0.1 and −0.5 eV, mTASK +0.4 and +0.5, LAK −0.2 and −2.4, HLE17 −0.3 and −1.7, and r²SCAN −0.6 and −2.5. All were low for oxides with empty d shells, and TASK averaged −0.7 in oxides and fluorides. VASP gives the levels, and our own scripts find the band edges. Any check in GPAW calls Libxc through a wrapper of our own for LAK and HLE17, and makes some of its PAW files afresh."}, "structure": {"cell": {"a": 14.085, "b": 5.701, "c": 5.021}, "sites": [["Ni", "4c", 0, 0.1546, 0.25], ["Nb", "8d", 0.1589, 0.3173, 0.7456], ["O", "8d", 0.0787, 0.1155, 0.9109], ["O", "8d", 0.0945, 0.3929, 0.4214], ["O", "8d", 0.2442, 0.3763, 0.0751]], "relaxed_in": "r²SCAN+U (U = 2.4 eV on Ni)", "starting_structure": "a measured one from the Crystallography Open Database"}, "values": {"band_gap_in_mTASK_in_eV": 2.84, "excess_of_the_least_direct_gap_over_the_band_gap_in_mTASK_in_eV": 0.02}, "notes_on_the_results": {"notes": ["Band gap in mTASK, by VASP, on the structure and in the magnetic order that r²SCAN+U gave: 2.84 eV, indirect, from a point near k = (0, 0.33, 0.17) to a point near k = (0, 0, 0.17). Both edges belong to the minority spin. The least direct gap within one spin is 2.86 eV, at a point near k = (0, 0, 0.17). Here k is in the reciprocal axes of the conventional cell.", "Band gap in r²SCAN+U itself, by our DFT code in the ground state: 3.16 eV, from the top of the valence bands at a point near k = (0, 0.2, 0.28) in the majority spin to the bottom of the conduction bands at a point near k = (0, 0, 0.17) in the other.", "Moments within atomic spheres in mTASK: Ni 1.73 μB (r²SCAN+U has 1.70)."]}, "run_times": {"this_calculation": ["VASP, mTASK ground state and band-edge search, including its r²SCAN start (36 atoms, 24 k-points, spin-polarised): 67 min on 16 vCPUs (Intel Xeon)."]}}